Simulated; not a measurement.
{"formula": "CuPtRhS4", "space_group": "Imma", "property": "Bader charges", "method": {"name": "r²SCAN, with Bader's analysis of the density", "program": "our DFT code", "known_error": "In our tests on over 100 crystals, our DFT code's and VASP's mean charges of an element differed by 0.01 e in the median, and by about 0.3 e at most, in perchlorates, where our DFT code's match a calculation with all the electrons."}, "notes": ["Sites are numbered by element in the order of the structure's list, and are given only where an element's atoms differ by 0.05 e or more.", "A Bader charge is not an oxidation state: in a salt it's usually smaller, and in an alloy it also counts how the atoms share the space.", "Our own script averages the atoms' charges, and gives any maximum of the density on a bond between two like atoms of a non-metal or metalloid to those atoms.", "The values leave out spin–orbit coupling.", "The remaining notes are on the crystal's structure and ground state.", "r²SCAN puts Cu's and Ag's filled d levels too high, so such a compound's gap is typically 0.6 to 1.1 eV too narrow, and can close."], "values": {"mean_charges_e": {"Cu": 0.58, "Pt": 0.55, "Rh": 0.64, "S": -0.44}, "charges_of_unlike_sites_e": {"S1": -0.47, "S2": -0.41}, "mean_basin_volumes_Å3": {"Cu": 14.4, "Pt": 15.6, "Rh": 13.7, "S": 19.3}}, "structure": {"cell": {"a": 6.953, "b": 7.032, "c": 9.889}, "sites": [["Cu", "4e", 0, 0.25, 0.6298], ["Pt", "4a", 0, 0, 0], ["Rh", "4c", 0.25, 0.25, 0.25], ["S", "8h", 0, 0.021, 0.2415], ["S", "8i", 0.2326, 0.25, 0.0107]], "relaxed_in": "r²SCAN", "starting_structure": "a calculated one from the Alexandria database"}, "ground_state": {"method": "r²SCAN", "program": "our DFT code", "energy_above_hull_meV_per_atom": 0, "magnetic_order": "none"}, "run_times": {"this_property": ["Our DFT code, r²SCAN single point with Bader charges (14 atoms, 192 k-points): 50 s on 4 vCPUs (AMD EPYC)."]}}